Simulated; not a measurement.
{"formula": "Li2(NH3)8Te2", "space_group": "P-1", "property": "spin–orbit splittings at the band edges", "method": {"name": "r²SCAN with spin–orbit coupling", "program": "dft", "known_error": "In our tests on 11 semiconductors with no atom heavier than tellurium, r²SCAN's split-off energies were typically 5% under the measured ones (in Carrier and Wei, arXiv:cond-mat/0403409), while its gaps are usually too narrow, and its spin splittings have had only one test against measurement (Sakano et al., arXiv:1205.3005)."}, "notes": ["The bands, and so the gap, were made self-consistent with spin–orbit coupling, with no atom moved.", "The crystal has an inversion, which with time reversal keeps every level twofold, so no band's spins are split.", "Coordinates of k are in the reciprocal axes of the conventional cell.", "The remaining notes are on the crystal's structure and ground state.", "With spin–orbit coupling a gap in r²SCAN+rVV10 is usually too narrow, so it needn't be nearer the real one than the gap without."], "caution": "The crystal's structure or ground state is in some doubt; see the notes after the results.", "values": {"r²SCAN_gap_without_the_coupling_eV": 1.81, "r²SCAN_gap_with_the_coupling_eV": 1.63, "valence_top_at": "near k = (0.42, −0.37, 0.46)", "conduction_bottom_at": "near k = (−0.15, 0.08, 0.31)", "valence_spin_splitting_meV": 0, "valence_spin_splitting_coefficient_α_eV_Å": 0, "conduction_spin_splitting_meV": 0, "conduction_spin_splitting_coefficient_α_eV_Å": 0}, "structure": {"cell": {"a": 6.648, "b": 7.193, "c": 8.372, "alpha": 77.09, "beta": 66.33, "gamma": 86.26}, "sites": [["Li", "2i", 0.2021, 0.419, 0.2074], ["N", "2i", 0.0469, 0.6879, 0.5522], ["N", "2i", 0.092, 0.6607, 0.0799], ["N", "2i", 0.2631, 0.1674, 0.1141], ["N", "2i", 0.4713, 0.4829, 0.2519], ["H", "2i", 0.0284, 0.7274, 0.1847], ["H", "2i", -0.0392, 0.6382, 0.0525], ["H", "2i", 0.0355, 0.2285, 0.5166], ["H", "2i", 0.1146, 0.0959, 0.1716], ["H", "2i", 0.1434, 0.6033, 0.4708], ["H", "2i", 0.1516, 0.7781, 0.5623], ["H", "2i", 0.1874, 0.7622, -0.027], ["H", "2i", 0.3359, 0.1439, 0.9878], ["H", "2i", 0.356, 0.0969, 0.1801], ["H", "2i", 0.3941, 0.5303, 0.8589], ["H", "2i", 0.4972, 0.6059, 0.2836], ["H", "2i", 0.4767, 0.3738, 0.3521], ["Te", "2i", 0.3546, 0.0573, 0.6528]], "relaxed_in": "r²SCAN+rVV10", "starting_structure": "a measured one from the Crystallography Open Database"}, "ground_state": {"method": "r²SCAN+rVV10", "program": "dft", "energy_above_hull_meV_per_atom": 0, "magnetic_order": "none"}, "notes_on_the_results": {"notes": ["Without the coupling, neither edge is a threefold level that lies clear of the other bands, so no split-off energy is given.", "The remaining notes are on the crystal's structure and ground state.", "In our tests on crystals of molecules, so narrow a gap in r²SCAN+rVV10 was typically 25 to 40% narrower than HSE06's, which may itself be too narrow."]}, "run_times": {"this_property": ["r²SCAN single point, 2 runs (36 atoms): 4 s (36 k-points) and 10 s (112 k-points) on 16 vCPUs (AMD EPYC).", "r²SCAN single point with band energies, 2 runs (36 atoms, 36 k-points): 8 s (bands at 40 k-points) and 14 s (bands at 141 k-points) on 16 vCPUs (AMD EPYC).", "r²SCAN+SOC single point with band energies (36 atoms, 36 k-points, with a search for the band edges over many further k-points): 14 s on 16 vCPUs (AMD EPYC).", "Together these used 13 vCPU-minutes."]}}